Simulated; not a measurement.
{"material": "Fm-3m Co(111) on P6₃/mcm Ti₅Si₃(0001)", "family": "joints between two conductors", "design": {"substrate": "Ti5Si3", "film": "Co Fm-3m", "fit": 1}, "method": "One abrupt interface between two stoichiometric slabs in vacuum, at 0 K, with the film strained to the substrate. Indices are on the axes of each space group's standard setting. Each crystal was relaxed beforehand in r²SCAN+rVV10 in VASP. The learned potential PET-MAD ranked its faces and endings, and with D3 chose the arrangement, and but for magnetic metals and some other magnets set the film's thinning and inner displacements and each slab's far face, which DFT holds as they are. r²SCAN+rVV10 in our DFT code (PAW, 480 eV, dipole correction) relaxed up to 6 Å on each side of the interface, and the same atoms of each slab alone, for up to three pairs of endings. The values are those of the pair with the highest work of separation less the cost of its two cuts, which is the potential's less what the bare slabs gain in DFT.", "check_against_measurements": {"summary": "The works were compared with published values for 30 pairs. The 6 pairs of solid elements, whose values rest on estimated surface energies, were 0.27 J/m² off (root mean square), but the 24 of a metal on a carbide, nitride or boride, mostly measured as liquid drops and then raised by 28% (the median by which the solid metals' calculated surface energies exceed their liquids' measured surface tensions), were 1.3 J/m² too high on average, and their differences hardly beat predicting none (1.15 against 1.26 J/m²). The work functions of 41 faces, nearly all of elements, were 0.31 eV off, and 0.11 eV too low on average. Works between other compounds, and the distance, are unchecked. About a fifth of the library was added after this comparison: most of its magnets, ordered alloys and semimetals, every crystal of over 24 atoms, and those with Pr, Nd or a noble gas.", "properties": {"work of separation": {"bar": "missed, with an error in a change of 1.18 J/m², against a bar of 0.45 and 1.44 for predicting no change", "least_change_taken_as_resolved": "1.45 J/m²"}, "contact potential": {"bar": "missed, with an error in a change of 0.41 eV, against a bar of 0.30 and 0.82 for predicting no change", "least_change_taken_as_resolved": "0.45 eV"}}}, "warnings": ["Nothing tests how far the two crystals would react in time, or whether this interface could be grown. Other faces, endings or oxygen contents can give very different values."], "substrate": {"formula": "Ti5Si3", "space_group": "P6_3/mcm", "lattice_lengths_A": [7.44, 7.44, 5.104], "face": "(0001)", "cells_in_the_ending": 1, "outer_planes_before_relaxing": "Ti₃Si₃, Ti₂ at 1.3 Å, Ti₃Si₃ at 2.6 Å", "on_the_relaxed_bare_face": "each element's outermost atom lies at a depth of 0.0 Å for Si and 0.2 Å for Ti", "bare_work_function_eV": 4.41}, "film": {"formula": "Co", "space_group": "Fm-3m", "lattice_lengths_A": [3.502, 3.502, 3.502], "face": "(111)", "cells_in_the_ending": 1, "outer_planes_before_relaxing": "Co, Co at 2.0 Å", "note": "The lattice lengths are the unstrained crystal's, and the bare levels the strained film's.", "bare_work_function_eV": 5.18}, "fit": "9 cells of Co(111) on 1 of Ti₅Si₃(0001), with [1-10] along [11-20], in 47.9 Å² and 94 atoms; the film is strained by +0.1% and +0.1% in the plane and −0.2% along its normal", "values": {"work_of_separation_J_per_m2": 4.29, "shortest_distance_across_A": 2.27, "contact_potential_eV": 0.77}, "standard_errors": {}, "definitions": {"work_of_separation_J_per_m2": "The energy to part the interface into two relaxed slabs, with the film still strained.", "shortest_distance_across_A": "The shortest distance between an atom of the substrate and one of the film.", "contact_potential_eV": "The film's work function less the substrate's, on the bare faces that join."}, "search": ["the learned potential PET-MAD, with D3's dispersion, relaxed 32 placings of 3 pairs of endings, and has a work of separation of 5.00 J/m² for this one", "Ti₅Si₃ ends, before relaxing and in one cell of its face, in Ti₃Si₃, Ti₂ at 1.3 Å, Ti₃Si₃ at 2.6 Å", "the potential has no spin, and was given Ni in place of Co", "in the search, ferromagnetic Co kept its bulk's structure throughout"], "other_endings": ["in the same DFT with Ti₅Si₃ ending in Ti, Ti₃Si₃ at 1.3 Å, Ti₂ at 2.6 Å (the cut goes through a plane of Ti₂, and leaves it partly filled, with Ti), which ranks 0.64 J/m² behind: contact potential +1.93 eV and work of separation 3.71 J/m², with a bare work function of 3.25 eV for Ti₅Si₃ and Co–Ti nearest across (its joined cell's furthest atom, of Ti, moved 0.35 Å)", "in the same DFT with Ti₅Si₃ ending in Ti₂, Ti₃Si₃ at 1.3 Å, Ti₂ at 2.6 Å, which ranks 0.90 J/m² behind: contact potential +2.27 eV and work of separation 3.41 J/m², with a bare work function of 2.91 eV for Ti₅Si₃ and Co–Ti nearest across (its joined cell's furthest atom, of Co, moved 0.36 Å)"], "bonding": "shortest distance across 2.27 Å (Co–Si, the film's atom first); contacts within 1.17 times their covalent radii and 0.7 Å of both atoms' shortest: Co–Si 18.8 per nm² at 2.27–2.61 Å, Co–Ti 18.8 per nm² at 2.37–2.87 Å", "structure": {"cell_A": [[7.44, 0.0, 0.0], [-3.72, 6.443, 0.0], [0.0, 0.0, 38.4]], "symbols": "Ti Ti Ti Ti Ti Si Si Si Ti Ti Ti Ti Ti Si Si Si Ti Ti Ti Ti Ti Si Si Si Ti Ti Ti Ti Ti Si Si Si Ti Ti Ti Ti Ti Si Si Si Co Co Co Co Co Co Co Co Co Co Co Co Co Co Co Co Co Co Co Co Co Co Co Co Co Co Co Co Co Co Co Co Co Co Co Co Co Co Co Co Co Co Co Co Co Co Co Co Co Co Co Co Co Co", "substrate_atoms": 40, "positions_from_the_learned_potential_A": [[3.72, 2.15, 7.54], [-0.0, 4.29, 7.54], [-2.8, 4.85, 8.96], [5.59, 0.0, 8.96], [0.92, 1.6, 8.96], [5.97, 2.55, 8.72], [2.94, 0.0, 8.71], [2.25, 3.9, 8.71], [-0.0, 4.3, 10.03], [3.72, 2.15, 10.03], [6.51, 1.61, 11.34], [-1.86, 6.44, 11.34], [2.79, 4.83, 11.34], [5.18, 3.91, 11.38], [0.8, 6.44, 11.38], [1.46, 2.53, 11.38], [3.72, 2.15, 12.61], [-0.0, 4.29, 12.61], [4.65, 4.83, 13.89], [1.86, 6.44, 13.89], [0.93, 1.61, 13.89], [-1.46, 2.53, 13.89], [-0.8, 6.44, 13.89], [2.26, 3.92, 13.89], [0.0, 4.3, 15.17], [3.72, 2.15, 15.16], [-0.91, 1.59, 16.42], [-1.88, 6.44, 16.42], [2.8, 4.86, 16.42], [-2.24, 3.88, 16.41], [0.77, 6.44, 16.4], [1.48, 2.56, 16.41], [3.72, 2.15, 17.83], [-0.0, 4.3, 17.89], [4.63, 4.84, 18.77], [5.59, 0.01, 18.77], [0.94, 1.59, 18.77], [5.97, 2.49, 18.91], [2.88, 0.03, 18.91], [2.31, 3.92, 18.9], [-1.23, 2.16, 30.86], [0.01, 2.88, 28.84], [-1.23, 3.59, 26.82], [-1.23, 2.16, 24.81], [0.01, 2.88, 22.79], [-1.23, 3.59, 20.77], [1.25, 2.16, 30.86], [2.49, 2.88, 28.84], [1.25, 3.59, 26.82], [1.25, 2.16, 24.81], [2.49, 2.88, 22.79], [1.25, 3.59, 20.77], [3.73, 2.16, 30.86], [4.97, 2.88, 28.84], [3.73, 3.59, 26.82], [3.73, 2.16, 24.81], [4.97, 2.88, 22.79], [3.73, 3.59, 20.77], [0.01, 0.01, 30.86], [1.25, 0.73, 28.84], [0.01, 1.44, 26.82], [0.01, 0.01, 24.81], [1.25, 0.73, 22.79], [0.01, 1.44, 20.77], [2.49, 0.01, 30.86], [3.73, 0.73, 28.84], [2.49, 1.44, 26.82], [2.49, 0.01, 24.81], [3.73, 0.73, 22.79], [2.49, 1.44, 20.77], [4.97, 0.01, 30.86], [6.21, 0.73, 28.84], [4.97, 1.44, 26.82], [4.97, 0.01, 24.81], [6.21, 0.73, 22.79], [4.97, 1.44, 20.77], [-2.47, 4.31, 30.86], [-1.23, 5.02, 28.84], [-2.47, 5.74, 26.82], [-2.47, 4.31, 24.81], [-1.23, 5.02, 22.79], [-2.47, 5.74, 20.77], [0.01, 4.31, 30.86], [1.25, 5.02, 28.84], [0.01, 5.74, 26.82], [0.01, 4.31, 24.81], [1.25, 5.02, 22.79], [0.01, 5.74, 20.77], [2.49, 4.31, 30.86], [3.73, 5.02, 28.84], [2.49, 5.74, 26.82], [2.49, 4.31, 24.81], [3.73, 5.02, 22.79], [2.49, 5.74, 20.77]], "relaxed_positions_A": [[3.72, 2.15, 7.54], [-0.0, 4.29, 7.54], [-2.8, 4.85, 8.96], [5.59, 0.0, 8.96], [0.92, 1.6, 8.96], [5.97, 2.55, 8.72], [2.94, 0.0, 8.71], [2.25, 3.9, 8.71], [-0.0, 4.3, 10.03], [3.72, 2.15, 10.03], [6.51, 1.61, 11.34], [-1.86, 6.44, 11.34], [2.79, 4.83, 11.34], [5.18, 3.91, 11.38], [0.8, 6.44, 11.38], [1.46, 2.53, 11.38], [3.72, 2.15, 12.61], [-0.0, 4.29, 12.61], [4.65, 4.83, 13.89], [1.86, 6.44, 13.89], [0.93, 1.61, 13.89], [-1.46, 2.53, 13.89], [-0.8, 6.44, 13.89], [2.26, 3.92, 13.89], [0.0, 4.3, 15.18], [3.72, 2.15, 15.17], [-0.92, 1.6, 16.42], [-1.87, 6.44, 16.42], [2.79, 4.85, 16.42], [-2.24, 3.88, 16.39], [0.77, 6.45, 16.39], [1.48, 2.56, 16.39], [3.72, 2.15, 17.84], [0.0, 4.3, 17.87], [4.64, 4.84, 18.74], [5.59, 0.01, 18.74], [0.93, 1.6, 18.74], [5.98, 2.49, 18.91], [2.88, 0.02, 18.91], [2.3, 3.94, 18.91], [-1.24, 2.16, 30.89], [0.0, 2.88, 28.87], [-1.24, 3.59, 26.85], [-1.23, 2.15, 24.84], [-0.01, 2.88, 22.83], [-1.24, 3.67, 20.84], [1.24, 2.16, 30.89], [2.48, 2.88, 28.87], [1.24, 3.59, 26.85], [1.25, 2.17, 24.84], [2.49, 2.89, 22.8], [1.18, 3.54, 20.84], [3.72, 2.16, 30.89], [4.96, 2.88, 28.87], [3.72, 3.59, 26.85], [3.73, 2.16, 24.83], [4.98, 2.87, 22.79], [3.75, 3.56, 20.78], [0.0, 0.01, 30.89], [1.24, 0.73, 28.87], [0.0, 1.45, 26.85], [0.01, 0.01, 24.84], [1.24, 0.77, 22.82], [-0.1, 1.43, 20.87], [2.48, 0.01, 30.89], [3.72, 0.73, 28.87], [2.48, 1.45, 26.85], [2.48, 0.02, 24.84], [3.72, 0.72, 22.79], [2.5, 1.47, 20.78], [4.96, 0.01, 30.89], [6.2, 0.73, 28.87], [4.96, 1.45, 26.85], [4.96, 0.01, 24.84], [6.17, 0.7, 22.82], [4.93, 1.44, 20.78], [-2.48, 4.31, 30.89], [-1.24, 5.03, 28.87], [-2.48, 5.74, 26.85], [-2.47, 4.3, 24.84], [-1.22, 5.04, 22.83], [-2.43, 5.84, 20.87], [0.0, 4.31, 30.89], [1.24, 5.03, 28.87], [0.0, 5.74, 26.85], [0.01, 4.31, 24.85], [1.25, 5.0, 22.83], [0.09, 5.71, 20.84], [2.48, 4.31, 30.89], [3.72, 5.03, 28.87], [2.48, 5.74, 26.85], [2.49, 4.31, 24.84], [3.77, 5.01, 22.82], [2.55, 5.65, 20.87]], "largest_force_eV_per_A": 0.043}, "run_times": ["structure search with the learned potential PET-MAD and D3 (94 atoms): 140 s on 16 vCPUs (Intel Xeon).", "r²SCAN+rVV10 relaxation of a slab in our DFT code, 7 runs (40 to 94 atoms): 86 to 3,527 s each on 16 vCPUs (AMD EPYC, Intel Xeon).", "r²SCAN+rVV10 single point of a slab in our DFT code, 3 runs (94 atoms): 367 to 769 s each on 60 vCPUs (AMD EPYC, Intel Xeon).", "r²SCAN+rVV10 single point of a slab in our DFT code, 4 runs (40 to 54 atoms): 44 to 116 s each on 16 vCPUs (AMD EPYC, Intel Xeon)."]}